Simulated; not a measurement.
{"formula": "Sr6Al7O16F", "space_group": "I-42d", "property": "point defect", "of": {"defect": "F on O's site", "site": ["O", "16e", 0.0669, 0.1907, 0.3119]}, "method": {"name": "HSE06 supercell at one k-point, with the atoms held where r²SCAN left them after a search in PBEsol, and corrected for its size", "program": "VASP 6.6.1, with our DFT code for the band gap and the permittivities, and pydefect 0.10.1 for the correction"}, "notes": ["The remaining notes are on the crystal's structure and ground state.", "The gap in r²SCAN is typically 20 to 30% too narrow, by our tests."], "caution": "Some of these results are doubtful; see the notes after them.", "values": {"host_band_gap_eV": 5.26, "stable_charges": [1, -1], "transition_levels": [{"charges": "+1/-1", "above_valence_band_eV": 4.89, "below_conduction_band_eV": 0.37}]}, "structure": {"cell": {"a": 12.376, "c": 12.187}, "sites": [["Sr", "8c", 0, 0, 0.2993], ["Sr", "8d", 0.1057, 0.25, 0.125], ["Sr", "8d", 0.6403, 0.25, 0.125], ["Al", "4a", 0, 0, 0], ["Al", "8d", 0.3731, 0.25, 0.125], ["Al", "16e", 0.0163, 0.7301, 0.392], ["O", "16e", 0.0378, 0.2021, 0.7262], ["O", "16e", 0.048, 0.6021, 0.3373], ["O", "16e", 0.0669, 0.1907, 0.3119], ["O", "16e", 0.1474, 0.7153, 0.8309], ["F", "4b", 0, 0, 0.5]], "relaxed_in": "r²SCAN", "starting_structure": "a guess, made by putting other elements into another crystal's structure, and relaxing or resizing it with learned potentials"}, "ground_state": {"method": "r²SCAN", "program": "our DFT code", "energy_above_hull_meV_per_atom": 1, "magnetic_order": "none"}, "notes_on_the_results": {"notes": ["Charges from +1 to −1 were calculated, in a supercell of 60 atoms whose images lie 10.7 Å apart. There, at one mean-value k-point, away from Γ, VASP relaxed twelve defect structures with PBEsol, and then, with r²SCAN, the best at each charge that the defect held. A relaxation stops, often at its first step in the second functional, once it is predicted to gain under 4 meV more in the first or 8 meV in the second, and that gain is counted. One that runs out of steps may have up to 50 meV left. The size correction (after Kumagai and Oba) uses a static permittivity of 9.0 to 9.4 by axis. Of three sites it is on the one that is lowest at a charge of +1, by 0.76 and 0.84 eV in PBEsol. Its other charges were started only there, and on another site its levels may differ. Of the four sites that O has, only three were calculated.", "VASP then ran HSE06 on three of the defect's structures and on the perfect cell, with the atoms held. Those are the states that were stable in r²SCAN or might become so, and the hybrid hasn't tested any other charge. The valence-band top is the perfect cell's highest level, moved by r²SCAN's step from its k-point to the true top, and the gap of 5.3 eV is HSE06's by our DFT code.", "As the Fermi level rises through the gap, the defect's charge goes from +1 to −1. (+1/−1) lies 4.89 eV above the valence-band top and 0.37 eV below the conduction-band bottom. It takes more than one electron at once (negative U), and there the charge 0 lies 0.10 eV higher.", "Counting from the valence-band top, the study from r²SCAN's energies, in the same gap, has (+1/−1) at 4.89 eV.", "At a charge of +1, it has 1 Al at 1.77 Å and 3 Sr at 2.57 to 2.64 Å, where O had 1 Al at 1.72 Å and 3 Sr at 2.44 to 2.51 Å. At a charge of −1, it has 2 Sr at 2.46 Å, where O had 1 Al at 1.72 Å and 3 Sr at 2.44 to 2.51 Å (of which 2 Sr are now 3.72 to 5.61 Å away and 1 Al is now 3.55 Å away), and lies 3.2 Å off the site.", "At a charge of −1 the extra electrons spread widely from each of the search's usual starting structures that settled in PBEsol, whose conduction band lies too low. So three distorted starting structures were relaxed again at a k-point where that band lies 0.64 eV higher. The lowest structure that kept those electrons localised was relaxed in r²SCAN at the usual k-point, and kept them there too.", "At a charge of −1 it has moved so far that it is really an interstitial beside a vacancy. Only the nearest neighbours are listed, so longer bonds may be left out.", "HSE06 often makes so wide a gap too narrow, by a few tenths of an eV or, in the widest, by over 2 eV, so levels may lie further from one edge or both than is given, and one just inside the true gap may be missed."], "on_the_method": {"known_error": "This sort of defect wasn't checked systematically, but donors' levels deeper than 0.1 eV were 0.3 eV from measured ones on average, and anion vacancies' 0.5 eV."}}, "run_times": {"this_property": ["Our DFT code, r²SCAN single point (60 atoms, 16 k-points): 46 s on 4 vCPUs (Intel Xeon).", "Our DFT code, HSE06 single point (60 atoms, 2×2×2 k-mesh): 3.4 min on 32 vCPUs (Intel Xeon).", "Our DFT code, r²SCAN single point with band energies (60 atoms, 3×3×3 k-mesh, bands at 4 k-points): 20 s on 16 vCPUs (Intel Xeon).", "Our DFT code, r²SCAN DFPT Γ-point phonons, permittivity and Born charges with their ground state (60 atoms, 16 k-points, further k-points of its own for the field's response): 4.0 min on 16 vCPUs (Intel Xeon).", "pydefect, finite-size charge corrections, 14 runs: 2 to 4 s each on 4 vCPUs, summing to 39 s.", "Its runs, timed or not, include those on the perfect crystal, and the semilocal search for the defect's structures."]}}